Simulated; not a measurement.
{"formula": "Mg2MoNi9", "space_group": "R3m", "property": "magnetic ground state among collinear orders", "method": {"name": "r²SCAN", "program": "dft", "known_error": "On metals of V to Ni other than oxides and halides in our tests, it told rightly whether a magnet has a net moment or is an antiferromagnet in 82 of 96, made strong magnets' net moments 14% too large on average, and gave moments to 13 of 22 that have no magnetic order. Its competing phases and elements may have used any of our builds. Put on one zero, their energies agreed within 0.13 meV per atom in nine of ten, but about one magnetic run in fifty ended in another state."}, "notes": ["The moments are spins alone, and a site's is that within a sphere whose radius is about 0.4 of its atom's shortest bond.", "A label such as Ni1 counts that element's sites, in the structure's order.", "Moments that are too large can reverse the polarisation's sign, as they do in iron.", "In our tests r²SCAN made most magnetic metals' net moments too large, a few by over half. A weak moment can be several times too large, and even a large one may not be real."], "caution": "Some of these results are doubtful; see the notes after them.", "structure": {"cell": {"a": 5.098, "c": 18.604}, "sites": [["Mg", "3a", 0, 0, 0], ["Mg", "3a", 0, 0, 0.2209], ["Mo", "3a", 0, 0, 0.4401], ["Ni", "9b", 0.1578, 0.8422, 0.7767], ["Ni", "9b", 0.1637, 0.8363, 0.5519], ["Ni", "9b", 0.1734, 0.8266, 0.3325]], "relaxed_in": "r²SCAN", "starting_structure": "a calculated one, made by putting other elements into a structure from the Materials Project or the Crystallography Open Database and relaxing it with the learned potential PET-OMat"}, "values": {"magnetic_order": "ferrimagnetic", "kind_of_order_is_decided_in_this_method": true, "net_moment_μB_per_formula_unit": 1.57, "magnetisation_T": 0.13, "site_moments_μB": {"Mo": -0.14, "Ni1": 0.19, "Ni2": 0.26, "Ni3": 0.23}, "spin_polarisation_at_fermi_level_percent": -73, "list_of_orders": [{"order": "parallel spins on Ni1, Ni2 and Ni3 with Mo opposed", "energy_meV_per_magnetic_atom": 0}, {"order": "no moments", "energy_meV_per_magnetic_atom": 10.7}]}, "ground_state": {"method": "r²SCAN", "program": "dft", "energy_above_hull_meV_per_atom": 51}, "notes_on_the_results": {"notes": ["By their coarse meshes of k-points, the list's energies can be several meV off.", "The polarisation is averaged over about 0.1 eV, and is negative since it favours the minority spin.", "Spins are parallel out to 2.50 Å, and opposed in all of the Mo–Ni3 pairs at 2.52 Å and in all of the Mo–Ni2 pairs at 2.53 Å. DFT often gives a metal weak moments that the real one lacks, so this one's may not be real.", "This is the lowest state found from seven collinear starts. The list's distances and energies, per Mo or Ni atom, are from rougher runs with fewer k-points, on the structure relaxed from parallel spins. With the two compared states relaxed and with the full k-points, the best other state whose large spins aren't parallel lies 10.1 meV per Mo or Ni atom higher."]}}